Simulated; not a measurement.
{"formula": "V6CrCo", "space_group": "Pm-3", "property": "altermagnetism and spin splitting", "method": {"name": "r²SCAN", "program": "dft", "known_error": "Its classing of a given order agreed with a second analysis for all 137 antiferromagnets in our tests, so it is as sure as the calculated order and structure."}, "notes": ["The remaining notes are on the crystal's structure and ground state.", "r²SCAN puts the magnetic metals Cr, Fe and Co too low in energy beside many of their compounds, so one that has been made can seem unstable, most of all where that element is among its competing phases.", "r²SCAN can give a metal moments that are too large, or that the real one lacks, and can choose the wrong order."], "values": {"is_altermagnet": false, "largest_spin_moment_within_a_sphere_μB": 1.36}, "structure": {"cell": {"a": 4.659}, "sites": [["V", "6f", 0.2519, 0, 0.5], ["Cr", "1a", 0, 0, 0], ["Co", "1b", 0.5, 0.5, 0.5]], "relaxed_in": "r²SCAN", "starting_structure": "a calculated one from the Alexandria database"}, "ground_state": {"method": "r²SCAN", "program": "dft", "energy_above_hull_meV_per_atom": 40, "magnetic_order": "antiferromagnetic"}, "notes_on_the_results": {"notes": ["In the calculated order, spins are opposed in 1/3 of the Cr–Cr pairs at 4.66 Å and in 2/3 at 6.59 Å. The real crystal's pattern can be another.", "It isn't an altermagnet, since a translation takes one spin's atoms to the other's, which makes the two spins' bands the same at every k-point. None of the orders that were searched is one."]}}